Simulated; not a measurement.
{"formula": "PtS", "space_group": "P4_2/mmc", "property": "relaxed structure and ground state", "method": {"name": "r²SCANh", "program": "dft", "in_general": "The crystal is relaxed with density functional theory in a plane-wave PAW code, using r²SCANh, a hybrid of r²SCAN with a tenth of exact exchange, with spin. DFT starts from a learned potential's guess (PET-MAD or PET-OMat) where that lies near the starting structure, and from the starting structure too where the guess goes far. A few collinear magnetic orders are tried wherever a moment survives, and the relaxation keeps the starting symmetry unless such an order lowers it. All this is at 0 K, for perfectly ordered crystals, without zero-point energy, spin–orbit coupling, a Hubbard U or long-range dispersion forces. Here r²SCAN relaxes each crystal first and searches its magnetic orders. r²SCANh then relaxes it again on a coarser k-mesh, and its energy is corrected to the usual mesh by the change that r²SCAN shows between the two. That leaves an error of about 2 meV per atom in an insulator, and up to 20 in a metal. Where both functionals give a crystal no moments and a gap of over 0.15 eV, and r²SCAN shows that the coarser mesh displaces its structure, that is corrected in the same way."}, "values": {"volume_Å3_per_atom": 18.57, "density_g_per_cm3": 10.16, "formation_energy_eV_per_atom": -0.618, "band_gap_eV": 1.54, "least_direct_gap_eV": 1.56, "magnetic_order": "none"}, "structure": {"cell": {"a": 3.493, "c": 6.088}, "sites": [["Pt", "2c", 0, 0.5, 0], ["S", "2e", 0, 0, 0.25]], "relaxed_in": "r²SCANh", "starting_structure": "a measured one from the Crystallography Open Database", "before_relaxation": {"space_group": "P4_2/mmc", "cell": {"a": 3.47, "c": 6.1}, "sites": [["Pt", "2c", 0, 0.5, 0], ["S", "2e", 0, 0, 0.25]]}}, "measured": ["Measured at an unlisted temperature: a = 3.470 Å and c = 6.100 Å (Bannister, Mineralogical Magazine and Journal of the Mineralogical Society, 1932; COD 1011334). Cells that old were often given in kX units, and so may be 0.2% too short. The relaxed volume is 1.1% larger."], "notes_on_the_results": {"notes": ["Relaxed PtS: space group P4_2/mmc, 4 atoms in the primitive cell, 18.57 Å³ per atom, 10.16 g/cm³", "Neighbours: Pt has 4 S at 2.32 Å [PtS₄ square, angles 82 to 98°]. S has 4 Pt at 2.32 Å. The shortest Pt–Pt distance is 3.49 Å.", "Formation energy: −0.618 eV per atom, from fcc Pt (space group Fm-3m, ferromagnetic in the lowest state that our search found in r²SCANh, unlike the real metal) and orthorhombic S₈ (space group Fddd).", "Magnetism: no moments. No lower state with moments came from a search in r²SCAN, or from a start with high spins in r²SCANh.", "r²SCAN had relaxed the crystal to 18.67 Å³ per atom.", "Band gap (r²SCANh): 1.54 eV, indirect, from M to a point near k = (0.26, 0, 0.5). The least direct gap is 1.56 eV, at M. On this structure r²SCAN's gap is 0.83 eV, and direct. Here k is in the reciprocal axes of the conventional cell."]}, "run_times": {"this_calculation": ["r²SCAN single point, 5 runs (4 atoms): from 3 s (512 k-points) to 7 s (128 k-points, spin-polarised) on 4 vCPUs, summing to 23 s.", "r²SCAN relaxation (4 atoms, 294 k-points, 4 steps): 9 s on 4 vCPUs (Intel Xeon).", "r²SCANh single point, 5 runs (4 atoms): from 6 s (216 k-points) to 26 s (128 k-points, spin-polarised) on 16 vCPUs (AMD EPYC), summing to 61 s.", "PBEsol+U single point (4 atoms, 75 k-points, spin-polarised): 5 s on 4 vCPUs (AMD EPYC).", "r²SCANh relaxation (4 atoms, 128 k-points, 4 steps): 19 s on 16 vCPUs (AMD EPYC).", "r²SCAN single point with band energies, 3 runs (4 atoms, 294 k-points): from 2 s (bands at 11 k-points) to 5 s (bands at 165 k-points) on 4 vCPUs (AMD EPYC), summing to 10 s.", "r²SCANh single point with band energies (4 atoms, 216 k-points, bands at 2 k-points): 21 s on 16 vCPUs (Intel Xeon).", "Together these used 30 vCPU-minutes."]}}